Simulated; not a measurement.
{"formula": "Nb2SbO7F", "space_group": "Cmmm", "property": "band gap", "method": {"name": "HSE06, without phonons or spin–orbit coupling, but for the values that name the coupling", "program": "dft", "known_error": "In our tests on 25 oxides of early transition metals to which it gave 2 to 4 eV, HSE06 missed the measured gap, mostly an edge of absorption, by 0.4 eV on average, and was usually too wide."}, "notes": ["HSE06's band edges were sought on its k-mesh, at points where the ground state's bands lie at or near their edges, and where its own levels pointed to a narrower gap. So a place that symmetry doesn't fix is usually taken from those bands, and is only rough.", "The change that spin–orbit coupling makes to the gap is from HSE06 made self-consistent with it.", "Coordinates of k are in the reciprocal axes of the conventional cell."], "values": {"band_gap_eV": 3.17, "gap_type": "indirect", "valence_top_at": "near k = (0.33, 0, 0.5)", "conduction_bottom_at": "Γ", "least_direct_gap_eV": 3.79, "least_direct_gap_at": "Γ", "band_gap_with_spin_orbit_eV": 3.17, "least_direct_gap_with_spin_orbit_eV": 3.79}, "structure": {"cell": {"a": 6.45, "b": 10.726, "c": 3.817}, "sites": [["Nb", "4i", 0, 0.304, 0], ["Sb", "2a", 0, 0, 0], ["O", "2d", 0, 0, 0.5], ["O", "4j", 0, 0.3207, 0.5], ["O", "8p", 0.1871, 0.1481, 0], ["F", "2b", 0.5, 0, 0]], "relaxed_in": "r²SCAN", "starting_structure": "a calculated one, made by putting other elements into a structure from the Materials Project or the Crystallography Open Database and relaxing it with the learned potential PET-OMat"}, "ground_state": {"method": "r²SCAN", "program": "dft", "energy_above_hull_meV_per_atom": 0, "band_gap_eV": 2.16, "band_gap_with_spin_orbit_eV": 2.16, "magnetic_order": "none"}, "run_times": {"this_property": ["HSE06 single point with band energies, 2 runs (11 atoms): 11 s (45 k-points, bands at 1 k-point) and 15 s (90 k-points, bands at 7 k-points) on 16 vCPUs (AMD EPYC).", "HSE06+SOC single point with band energies (11 atoms, 45 k-points, bands at 1 k-point): 62 s on 16 vCPUs (AMD EPYC).", "Together these used 23 vCPU-minutes."]}}